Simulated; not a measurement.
{"reaction": "BMe2Et → BMe2 + Et", "what": "Loss of Et from ethyldimethylborane as a radical, in the gas", "ligands": {"Me": "methyl", "Et": "ethyl"}, "about": "Each species is calculated as one uncharged molecule in vacuum, in its lowest form found, whatever its form in a real solid, liquid or vapour. Molecules are chosen to fill series, and some have never been made.", "series": ["Loss of Et from MMe2Et as a radical, in the gas", "Loss of X from BMe2X as a radical, in the gas", "Loss of Et from BEtZ2 as a radical, in the gas"], "method": {"program": "The DFT code, in Gaussian basis sets, with all electrons and scalar relativity (X2C).", "structures": "Shapes, conformers and spins were searched with the learned potential OrbMol-v2. The lowest few of each spin were then relaxed in PBE0-D3(BJ), which also gave the harmonic vibrations. That used x2c-TZVPPall on C and H, and the energies' basis on other atoms.", "energies": "Single points on those structures, each with a search for lower electronic states, in x2c-TZVPPall (quadruple zeta from K on) with added diffuse functions, and with no counterpoise correction. Open shells are unrestricted, and so is a singlet where that lowers it. Each species has the spin that is lowest in ωB97M-V, which is the main method. ωB97M(2) is a double hybrid.", "CCSD(T)": "On restricted Hartree–Fock orbitals, in x2c-TZVPPall, plus MP2's change on going to x2c-QZVPPall with added diffuse functions. Hf to Hg instead have cc-pwCVTZ-PP and cc-pwCVQZ-PP, with core potentials. The valence is correlated, with any shells just under it, and the rest is frozen. It isn't extrapolated to a complete basis.", "thermal_terms": "An ideal gas at 1 bar, of rigid rotors with PBE0-D3(BJ)'s unscaled harmonic vibrations. The entropy of modes under about 100 cm⁻¹ is damped by Grimme's formula. Only one conformer counts, so entropies and free energies of floppy molecules are rough. All the methods share these terms, and the spin–orbit shift.", "charges_and_bond_orders": "Intrinsic charges and spin populations come from the DFT code's own form of intrinsic atomic orbitals, and bond orders are Wiberg–Mayer indices in similar orbitals.", "spin_orbit_coupling": "Only degenerate radicals' first-order lowering is counted, from their PBE0 orbitals, or for a free atom from the DFT code's built-in PBE atom."}, "check_against_measurements": "This reaction counts as unchecked, as the check had too few cases like it. On 36 measured main-group bond enthalpies (nearly all to H, halogens or alkyls, and none of them to Ga or In), ωB97M-V is off by a mean of 10 kJ/mol (3.1%), and passes the marks that were set beforehand.", "check_of_the_search": "Of 139 random reactions that were searched again, with 2.5 times the effort and other random starts, 0 of 263 species and 2 of 32 saddles came out over 4 kJ/mol lower. The largest fall in a barrier was 41 kJ/mol (13%). The reaction enthalpies moved by a mean of 0.1 kJ/mol (0.04%). That leaves out 1 whose repeat hadn't ended.", "products_less_reactants": {"enthalpy_at_298_K_kJ_per_mol": {"ωB97M-V": 423.4, "PBE0-D3(BJ)": 402.3, "r²SCAN-D4": 381.4, "ωB97M(2)": 423.2, "CCSD(T)": 416.3}, "agreement": "The 5 values agree on its sign. They span 42 kJ/mol, or 10% of ωB97M-V's.", "its_parts_kJ_per_mol": {"ωB97M-V electronic energy": 441.1, "spin–orbit shift": 0.0, "PBE0-D3(BJ) zero-point energy": -22.6, "heating to 298 K": 5.0}, "PBE0-D3(BJ)_entropy_at_298_K_J_per_mol_K": 191, "ωB97M-V_Gibbs_energy_at_1_bar_kJ_per_mol": {"298 K": 366, "500 K": 326, "700 K": 287}, "D3(BJ)_dispersion's_part_of_PBE0's_value_kJ_per_mol": 9.0}, "the_broken_bond_in_PBE0-D3(BJ)": {"ligand": "Et", "distances_Å": {"B–C": 1.571}, "bond_order": 1.01, "relaxed_force_constant_N_per_m": 361, "ligand's_intrinsic_charge_e": -0.12, "ligand's_Bader_charge_e": -0.66, "electronic_energy_to_part_the_unrelaxed_fragments_kJ_per_mol": 468, "their_relaxation_afterwards_kJ_per_mol": {"the rest": -7, "the ligand": -41}}, "ceilings_on_the_rate": {"method": "A rough ceiling, as no path was searched: the equilibrium constant, times the rate at which the two products would rejoin if every collision of hard spheres 5 Å across did so, and at most kT/h. A barrier to rejoining, a change of spin or the need to line up makes the real rate lower, perhaps by powers of ten. It's the forward rate alone, in the high-pressure limit, so a small molecule at a reactor's pressure can be far slower, and a surface far faster. The rates aren't checked against measurements, and an error of 10 kJ/mol changes one 8-fold at 300 °C. The methods share their entropies, whose error can be tenfold too, and isn't in the spread.", "200 °C": {"log10_of_the_rate_per_s": {"ωB97M-V": -26.7, "PBE0-D3(BJ)": -24.3, "r²SCAN-D4": -22.0, "ωB97M(2)": -26.6, "CCSD(T)": -25.9}, "spread_across_methods_in_powers_of_ten": 4.6, "in_ωB97M-V": {"set_by": "the products' parting", "ΔH_kJ_per_mol": 424, "log10_of_the_prefactor_of_exp(−ΔH/RT)_per_s": 20.1}}, "300 °C": {"log10_of_the_rate_per_s": {"ωB97M-V": -18.5, "PBE0-D3(BJ)": -16.6, "r²SCAN-D4": -14.7, "ωB97M(2)": -18.5, "CCSD(T)": -17.8}, "spread_across_methods_in_powers_of_ten": 3.8, "in_ωB97M-V": {"set_by": "the products' parting", "ΔH_kJ_per_mol": 423, "log10_of_the_prefactor_of_exp(−ΔH/RT)_per_s": 20.1}}, "400 °C": {"log10_of_the_rate_per_s": {"ωB97M-V": -12.8, "PBE0-D3(BJ)": -11.1, "r²SCAN-D4": -9.5, "ωB97M(2)": -12.7, "CCSD(T)": -12.2}, "spread_across_methods_in_powers_of_ten": 3.3, "in_ωB97M-V": {"set_by": "the products' parting", "ΔH_kJ_per_mol": 423, "log10_of_the_prefactor_of_exp(−ΔH/RT)_per_s": 20.1}}}, "species": [{"species": "BMe2Et", "name": "ethyldimethylborane", "formula": "C4H11B", "spin": "singlet", "starts_relaxed": {"by the learned potential": 24, "by DFT, until clearly higher": 2}, "in_PBE0-D3(BJ)": {"bonds_to_the_centre": [{"ligand": "Me", "count": 2, "distances_Å": {"B–C": 1.568}, "bond_order": 1.03, "relaxed_force_constant_N_per_m": 366, "ligand's_intrinsic_charge_e": -0.14}, {"ligand": "Et", "count": 1, "distances_Å": {"B–C": 1.571}, "bond_order": 1.01, "relaxed_force_constant_N_per_m": 361, "ligand's_intrinsic_charge_e": -0.12}], "angles_degrees": {"C–B–C": [119, 120, 121]}, "centre's_charge_e": {"intrinsic": 0.4, "Bader": 2.0}, "dipole_moment_D": 0.05, "highest_filled_level_eV": -8.1, "orbital_gap_eV": 7.88, "zero_point_energy_kJ_per_mol": 371.7, "entropy_at_298_K_J_per_mol_K": 355, "strongest_harmonic_infrared_bands_[cm⁻¹,km/mol]": [[1144, 52], [1325, 111], [1338, 97], [3110, 68], [3123, 54]], "atoms_Å": "B 0.000 0.000 0.000; C 0.756 -0.320 -1.336; H 0.096 -0.249 -2.206; H 1.509 0.465 -1.488; H 1.275 -1.280 -1.359; C -0.986 1.217 0.068; H -0.965 1.873 -0.803; H -0.844 1.816 0.972; H -2.007 0.818 0.154; C -0.402 -0.543 2.577; C 0.231 -0.927 1.247; H -0.203 -1.281 3.356; H -1.487 -0.445 2.489; H -0.023 0.417 2.935; H 1.314 -1.072 1.361; H -0.117 -1.924 0.935"}}, {"species": "BMe2", "name": "dimethylboron", "formula": "C2H6B", "spin": "doublet", "⟨S²⟩_in_ωB97M-V": 0.751, "starts_relaxed": {"by the learned potential": 16, "by DFT, until clearly higher": 1}, "in_PBE0-D3(BJ)": {"bonds_to_the_centre": [{"ligand": "Me", "count": 2, "distances_Å": {"B–C": 1.544}, "bond_order": 1.09, "relaxed_force_constant_N_per_m": 382, "ligand's_intrinsic_charge_e": -0.12}], "angles_degrees": {"C–B–C": [129]}, "centre's_charge_e": {"intrinsic": 0.25, "Bader": 1.37}, "centre's_intrinsic_spin_population": 0.91, "dipole_moment_D": 1.06, "highest_filled_level_eV": -4.94, "orbital_gap_eV": 4.09, "zero_point_energy_kJ_per_mol": 193.3, "entropy_at_298_K_J_per_mol_K": 291, "strongest_harmonic_infrared_bands_[cm⁻¹,km/mol]": [[1009, 20], [1174, 29], [1328, 125], [1450, 16], [3056, 39]], "atoms_Å": "B 0.000 0.000 0.000; C -0.591 -1.391 -0.316; H -1.678 -1.278 -0.183; H -0.285 -2.186 0.365; H -0.435 -1.714 -1.353; C 0.295 1.178 -0.953; H -0.325 1.179 -1.859; H 1.333 1.023 -1.287; H 0.269 2.165 -0.491"}}, {"species": "Et", "name": "ethyl radical", "formula": "C2H5", "smiles": "[CH2]C", "spin": "doublet", "⟨S²⟩_in_ωB97M-V": 0.753}], "run_times": ["search over shapes, conformers and spins, with the learned potential OrbMol-v2, 3 runs (7 to 16 atoms): 14 to 30 s each on 4 vCPUs (AMD EPYC, Intel Xeon).", "PBE0-D3(BJ) relaxations and vibrations, in the DFT code, 3 runs (7 to 16 atoms): 20 to 55 s each on 4 vCPUs (AMD EPYC).", "single points in four functionals, with PBE0's charges and bond orders, in the DFT code, 3 runs (7 to 16 atoms): 19 to 56 s each on 4 vCPUs (AMD EPYC).", "CCSD(T) in a triple-zeta basis, and MP2 in a quadruple-zeta one, in the DFT code (16 atoms): 29 s on 16 vCPUs (AMD EPYC).", "CCSD(T) in a triple-zeta basis, and MP2 in a quadruple-zeta one, in the DFT code (9 atoms): 32 s on 8 vCPUs (AMD EPYC).", "CCSD(T) in a triple-zeta basis, and MP2 in a quadruple-zeta one, in the DFT code (7 atoms): 9 s on 4 vCPUs (AMD EPYC).", "PBE0-D3(BJ) single points of the two unrelaxed fragments, in the DFT code (9 atoms): 9 s on 4 vCPUs (AMD EPYC)."]}